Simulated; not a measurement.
{"property": "hyperfine couplings of a paramagnetic defect, as ESR and ENDOR would see them", "host": "θ-Al₂O₃", "formula": "Al2O3", "defect": "Ga on a site of Al next to a vacancy of O", "symbol": "Ga_Al–v_O", "charge": -1, "spin_S": "1/2", "lies_on": "site 1 of Al's 2 kinds (4 O at a mean 1.77 Å in the crystal) and site 3 of O's 3 kinds (3 Al at a mean 1.79 Å in the crystal)", "method": "Every coupling is calculated by DFT, and not measured, in the plane-wave PAW program VASP 6.6.1 (a patched build), with the tensors as in Szász, Hornos, Marsman and Gali (Phys. Rev. B 88, 075202). Each is under its method's name: the screened hybrid HSE06; DD-PBE0, an unscreened hybrid with a share of 1/ε∞ = 0.332 of exact exchange (with ε∞ from r²SCAN in our DFT code); the meta-GGA r²SCAN; or the GGA PBEsol. With less exact exchange a trapped carrier tends to spread further. The cell has 190 sites, on r²SCAN's lattice from our DFT code, with the Γ point alone, a cutoff of 405 eV and the PAW files Al_GW, Ga_d_GW and O. The starting structure and the spin came from an earlier search over sites, shapes and spins, in r²SCAN and HSE06 in our DFT code. HSE06 relaxed it at that spin, aiming at forces under 0.05 eV/Å. Each method was then made self-consistent at that one structure and spin, from HSE06's orbitals. The contact term includes VASP's perturbative term for the core's polarisation at O, which VASP finds with a GGA's potential in every method. It leaves out the frozen core's polarisation at Al and Ga. The calculation is scalar-relativistic, with no spin–orbit coupling, and so has no g shift and no orbital term. It has no vibrations either. Nuclear spins, moments and abundances are from EasySpin's table, after Stone (IAEA INDC(NDS)-0658 and 0650).", "lab_check": "For nuclei other than transition-metal guests' own, the method passed its check against 73 measured couplings of 45 centres: HSE06's median error in a coupling's size was 7%, with 65 within 30%. DD-PBE0's was 7%, r²SCAN's 10% and PBEsol's 19%. HSE06's median error in 16 measured quadrupole couplings' sizes was 8%, and 58 of 71 centres had the point group of their source's model. Signs weren't checked, and many of the measured values were read from abstracts or from others' tables. Another 8 measured centres have no finished calculation.", "known_error": "In tests in HSE06 on a few centres, the largest coupling of the atom with the most spin changed by up to 7% in a cell twice as large (5 centres, in SiC, AlN, Si₃N₄ and HfO₂), by up to 3% with a higher cutoff and finer grids (9 centres), and by under 1% when relaxed further (10). In the first two of those tests, weaker couplings changed by up to 11% and 6%. All of those were at the Γ point. For five more centres in smaller cells of InGaZnO₄, In₂O₃ and ZnO, three of them at a mean-value point, the higher cutoff and finer grids changed none by over 4%. In narrower gaps the spin reaches further, and the errors are larger: for Se⁺ in Si, in PBEsol, 512 sites on a mesh changed the nearest Si's coupling by about 20%, and a weaker one by over a factor of two. Each PAW file was tested on a few small radicals or free ions, against all-electron X2C in PySCF in the same functional, with the coupling's operator by our own code. Each isotope below has VASP's error in a for the worst test with s-like spin, and for the worst with pure p or d spin, whose a comes from polarisation alone, where there was such a test. Those errors are percentages of the all-electron HSE06 value, and a positive one lies on the side away from zero. With p or d spin, much of r²SCAN's and PBEsol's difference from HSE06 in a is this error in the core's treatment, so b and the atoms' spins compare the functionals more fairly. The field gradients weren't tested in that way. Quadrupole couplings of B, Zn, Ga, Ge and In may be somewhat off. Searching 61 defects again, with three times the random moves, found a lower state at 7 of their 183 stable charges (4%).", "definitions": "Couplings are for H = S·A·I, with the state's whole spin S, and include the sign of the isotope's magnetic moment. The isotropic part a is the contact term. The axial part b is half of the dipolar principal value of largest size, so an axial tensor has a + 2b along its axis and a − b across it. At g = 2, 28.0 MHz splits a line by 1 mT. Vzz is the electric field gradient's principal value of largest size, and η is |Vxx − Vyy|/|Vzz|. In the methods other than HSE06, b and Vzz are from the principal values whose axes lie nearest to HSE06's. An atom's spin is the net spin, in electrons, of all the space that is nearer to it than to any other atom, so a vacancy's is shared among its neighbours. The parts by angular momentum are those within its PAW sphere, which misses much of a diffuse orbital and can take in some of a neighbour's. Places are in Å from the defect's middle. They and the axes are in the Cartesian frame of the primitive cell below. A small v is a vacancy.", "notes": ["The quadrupole coupling of Al may be somewhat too small, through its PAW file."], "structure_in_HSE06": {"in_words": "One Ga lies on a 4-fold site of Al, with 3 O at 1.91 to 1.99 Å and 1 Al at 2.42 Å. A 3-fold site of O is empty, 1.52 Å from the Ga.", "atoms_as_element_x_y_z_spin": ["Ga -0.46 0.59 -0.15 0.17", "Al -0.36 -1.83 -0.10 0.20", "Al 2.33 -0.64 0.47 0.28", "O -0.93 0.91 -1.97 0.04", "O 0.46 2.26 0.15 0.00", "O -1.87 0.91 1.22 0.05"]}, "spin_on_all_atoms_by_element": {"HSE06": {"Al": 0.51, "Ga": 0.17, "O": 0.33}, "DD-PBE0": {"Al": 0.51, "Ga": 0.17, "O": 0.32}, "r²SCAN": {"Al": 0.51, "Ga": 0.16, "O": 0.33}, "PBEsol": {"Al": 0.48, "Ga": 0.16, "O": 0.36}}, "isotopes": {"⁶⁹Ga": {"I": "3/2", "γ/2π_MHz/T": 10.248, "Q_barn": 0.171, "natural_abundance_percent": 60.108, "tests_on_radicals": {"with s-like spin": {"all_electron_a_in_HSE06_MHz": 1783, "VASP's_error_percent": {"HSE06": -1, "r²SCAN": -3, "PBEsol": 0}}, "with pure p spin": {"all_electron_a_in_HSE06_MHz": -310, "VASP's_error_percent": {"HSE06": 22, "r²SCAN": 31, "PBEsol": 5}}, "VASP's_error_in_b_in_HSE06_percent": -2}}, "²⁷Al": {"I": "5/2", "γ/2π_MHz/T": 11.103, "Q_barn": 0.1466, "natural_abundance_percent": 100.0, "tests_on_radicals": {"with s-like spin": {"all_electron_a_in_HSE06_MHz": 640, "VASP's_error_percent": {"HSE06": -1, "r²SCAN": -5, "PBEsol": 0}}, "with pure p spin": {"all_electron_a_in_HSE06_MHz": -118, "VASP's_error_percent": {"HSE06": 4, "r²SCAN": 11, "PBEsol": -4}}, "VASP's_error_in_b_in_HSE06_percent": 0}}, "¹⁷O": {"I": "5/2", "γ/2π_MHz/T": -5.774, "Q_barn": -0.0256, "natural_abundance_percent": 0.038, "tests_on_radicals": {"with s-like spin": {"all_electron_a_in_HSE06_MHz": -275, "VASP's_error_percent": {"HSE06": 3, "r²SCAN": 15, "PBEsol": 6}}, "with pure p spin": {"all_electron_a_in_HSE06_MHz": -58.8, "VASP's_error_percent": {"HSE06": 5, "r²SCAN": 69, "PBEsol": 19}}, "VASP's_error_in_b_in_HSE06_percent": 2}}}, "about_the_shells": "No symmetry was imposed on the runs. The approximate point group has those of the crystal's operations that keep the nearby atoms within 0.07 Å (0.2 Å in a flexible network, if its bonds match), and the main spins and their couplings within 15%, in HSE06 or on a mesh if one was run. Spins and tensors are averaged over it, since the supercell and its k-point often have less symmetry than the defect. Where they split like nuclei by more than that, the group found is too low. A shell is the nuclei of one element that lie about as far from the defect's middle and whose principal values match within about 5% of the largest, by symmetry or by chance. Its values are their mean, and its place, neighbours and axis are those of one of them. Only the defect's own atoms, those with the most spin and the most strongly coupled are given, and none that lies nearly as close to the defect's image in the next cell. The values are for one frozen structure, whose spin can be gathered on fewer atoms than ESR finds. A real centre that hops or tunnels between like distortions shows their average, and one on another of the host's sites may differ.", "approximate_point_group": "C1", "shells": [{"nucleus": "⁶⁹Ga", "count": 1, "role": "the defect's own", "place_Å": "-0.46 0.59 -0.15", "from_the_nearest_atom_with_the_most_spin_Å": 3.11, "neighbours": "3 O at 1.91 to 1.99 Å and 1 Al at 2.42 Å", "spin_on_each_atom": {"HSE06": 0.166, "DD-PBE0": 0.165, "r²SCAN": 0.158, "PBEsol": 0.164}, "spin_in_its_sphere_in_HSE06": {"s": 0.093, "p": 0.035, "d": 0.009}, "isotropic_a_MHz": {"HSE06": 1951, "DD-PBE0": 1937, "r²SCAN": 1951, "PBEsol": 1943}, "axial_b_MHz": {"HSE06": 40.6, "DD-PBE0": 43.2, "r²SCAN": 41.1, "PBEsol": 31.4}, "principal_values_in_HSE06_MHz": [2032, 1924, 1897], "axis_of_b_in_HSE06": "0.50 0.87 0.01", "quadrupole_coupling_eQVzz/h_MHz": {"HSE06": -48.1, "DD-PBE0": -49.9, "r²SCAN": -47.6, "PBEsol": -42.8}, "η_in_HSE06": 0.54}, {"nucleus": "²⁷Al", "count": 1, "role": "the one with the most spin in HSE06", "place_Å": "2.33 -0.64 0.47", "neighbours": "5 O at 1.89 to 2.05 Å", "spin_on_each_atom": {"HSE06": 0.28, "DD-PBE0": 0.284, "r²SCAN": 0.286, "PBEsol": 0.243}, "spin_in_its_sphere_in_HSE06": {"s": 0.069, "p": 0.053, "d": 0.01}, "isotropic_a_MHz": {"HSE06": 655, "DD-PBE0": 658, "r²SCAN": 653, "PBEsol": 621}, "axial_b_MHz": {"HSE06": 22.4, "DD-PBE0": 23.0, "r²SCAN": 23.0, "PBEsol": 18.3}, "principal_values_in_HSE06_MHz": [699, 633, 632], "axis_of_b_in_HSE06": "0.99 0.14 0.06", "quadrupole_coupling_eQVzz/h_MHz": {"HSE06": -4.51, "DD-PBE0": -4.77, "r²SCAN": -4.72, "PBEsol": -3.15}, "η_in_HSE06": 0.96}, {"nucleus": "¹⁷O", "count": 1, "place_Å": "-1.87 0.91 1.22", "from_the_nearest_atom_with_the_most_spin_Å": 4.54, "neighbours": "3 Al at 1.88 to 1.94 Å and 1 Ga at 1.99 Å", "spin_on_each_atom": {"HSE06": 0.045, "DD-PBE0": 0.045, "r²SCAN": 0.046, "PBEsol": 0.046}, "spin_in_its_sphere_in_HSE06": {"s": 0.007, "p": 0.03}, "isotropic_a_MHz": {"HSE06": -66.6, "DD-PBE0": -67.2, "r²SCAN": -67.8, "PBEsol": -57.3}, "core's_part_of_a_in_HSE06_MHz": 4.21, "axial_b_MHz": {"HSE06": -6.48, "DD-PBE0": -6.49, "r²SCAN": -6.67, "PBEsol": -6.57}, "principal_values_in_HSE06_MHz": [-79.6, -60.2, -60.0], "axis_of_b_in_HSE06": "-0.60 0.40 0.69", "quadrupole_coupling_eQVzz/h_MHz": {"HSE06": -0.59, "DD-PBE0": -0.57, "r²SCAN": -0.59, "PBEsol": -0.71}, "η_in_HSE06": 0.07}, {"nucleus": "¹⁷O", "count": 1, "place_Å": "-0.93 0.91 -1.97", "from_the_nearest_atom_with_the_most_spin_Å": 4.36, "neighbours": "2 Al at 1.80 to 1.84 Å and 1 Ga at 1.91 Å", "spin_on_each_atom": {"HSE06": 0.042, "DD-PBE0": 0.041, "r²SCAN": 0.042, "PBEsol": 0.043}, "spin_in_its_sphere_in_HSE06": {"s": 0.007, "p": 0.028}, "isotropic_a_MHz": {"HSE06": -62.9, "DD-PBE0": -63.4, "r²SCAN": -64.3, "PBEsol": -53.9}, "core's_part_of_a_in_HSE06_MHz": 3.92, "axial_b_MHz": {"HSE06": -6.24, "DD-PBE0": -6.23, "r²SCAN": -6.44, "PBEsol": -6.34}, "principal_values_in_HSE06_MHz": [-75.4, -57.0, -56.4], "axis_of_b_in_HSE06": "0.06 -0.41 0.91", "quadrupole_coupling_eQVzz/h_MHz": {"HSE06": 2.64, "DD-PBE0": 2.64, "r²SCAN": 2.49, "PBEsol": 2.5}, "η_in_HSE06": 0.36}, {"nucleus": "¹⁷O", "count": 1, "place_Å": "2.20 -2.10 1.88", "from_the_nearest_atom_with_the_most_spin_Å": 2.03, "neighbours": "4 Al at 1.79 to 2.03 Å", "spin_on_each_atom": {"HSE06": 0.052, "DD-PBE0": 0.053, "r²SCAN": 0.053, "PBEsol": 0.051}, "spin_in_its_sphere_in_HSE06": {"s": 0.007, "p": 0.024}, "isotropic_a_MHz": {"HSE06": -63.7, "DD-PBE0": -63.1, "r²SCAN": -66.3, "PBEsol": -70.5}, "core's_part_of_a_in_HSE06_MHz": 3.35, "axial_b_MHz": {"HSE06": -5.55, "DD-PBE0": -5.65, "r²SCAN": -5.76, "PBEsol": -4.86}, "principal_values_in_HSE06_MHz": [-74.8, -58.3, -58.1], "axis_of_b_in_HSE06": "0.54 -0.58 0.61", "quadrupole_coupling_eQVzz/h_MHz": {"HSE06": -1.29, "DD-PBE0": -1.3, "r²SCAN": -1.21, "PBEsol": -1.14}, "η_in_HSE06": 0.31}, {"nucleus": "¹⁷O", "count": 1, "place_Å": "2.72 -2.09 -0.68", "from_the_nearest_atom_with_the_most_spin_Å": 1.89, "neighbours": "3 Al at 1.75 to 1.89 Å", "spin_on_each_atom": {"HSE06": 0.054, "DD-PBE0": 0.054, "r²SCAN": 0.055, "PBEsol": 0.052}, "spin_in_its_sphere_in_HSE06": {"s": 0.006, "p": 0.029}, "isotropic_a_MHz": {"HSE06": -55.0, "DD-PBE0": -54.6, "r²SCAN": -57.5, "PBEsol": -62.2}, "core's_part_of_a_in_HSE06_MHz": 4.41, "axial_b_MHz": {"HSE06": -6.59, "DD-PBE0": -6.73, "r²SCAN": -6.81, "PBEsol": -5.59}, "principal_values_in_HSE06_MHz": [-68.2, -48.4, -48.4], "axis_of_b_in_HSE06": "0.81 -0.51 -0.28", "quadrupole_coupling_eQVzz/h_MHz": {"HSE06": 2.71, "DD-PBE0": 2.74, "r²SCAN": 2.54, "PBEsol": 2.41}, "η_in_HSE06": 0.33}, {"nucleus": "¹⁷O", "count": 1, "place_Å": "0.48 -3.44 0.15", "from_the_nearest_atom_with_the_most_spin_Å": 3.37, "neighbours": "3 Al at 1.75 to 1.86 Å", "spin_on_each_atom": {"HSE06": 0.023, "DD-PBE0": 0.023, "r²SCAN": 0.024, "PBEsol": 0.023}, "spin_in_its_sphere_in_HSE06": {"s": 0.004, "p": 0.009}, "isotropic_a_MHz": {"HSE06": -34.9, "DD-PBE0": -34.2, "r²SCAN": -37.3, "PBEsol": -41.4}, "core's_part_of_a_in_HSE06_MHz": 0.99, "axial_b_MHz": {"HSE06": -2.35, "DD-PBE0": -2.4, "r²SCAN": -2.56, "PBEsol": -2.01}, "principal_values_in_HSE06_MHz": [-39.6, -32.8, -32.3], "axis_of_b_in_HSE06": "0.19 0.98 0.10", "quadrupole_coupling_eQVzz/h_MHz": {"HSE06": 4.1, "DD-PBE0": 4.1, "r²SCAN": 3.97, "PBEsol": 3.89}, "η_in_HSE06": 0.05}, {"nucleus": "²⁷Al", "count": 1, "place_Å": "-0.36 -1.83 -0.10", "from_the_nearest_atom_with_the_most_spin_Å": 2.99, "neighbours": "3 O at 1.81 to 1.88 Å and 1 Ga at 2.42 Å", "spin_on_each_atom": {"HSE06": 0.2, "DD-PBE0": 0.203, "r²SCAN": 0.202, "PBEsol": 0.181}, "spin_in_its_sphere_in_HSE06": {"s": 0.001, "p": 0.042, "d": 0.022}, "isotropic_a_MHz": {"HSE06": 0.49, "DD-PBE0": -1.66, "r²SCAN": 21.1, "PBEsol": 18.8}, "axial_b_MHz": {"HSE06": 17.4, "DD-PBE0": 17.5, "r²SCAN": 17.1, "PBEsol": 15.7}, "principal_values_in_HSE06_MHz": [35.3, -18.0, -15.8], "axis_of_b_in_HSE06": "0.90 -0.38 0.24", "quadrupole_coupling_eQVzz/h_MHz": {"HSE06": -8.36, "DD-PBE0": -8.57, "r²SCAN": -7.95, "PBEsol": -7.8}, "η_in_HSE06": 0.42}], "agreement_between_methods": {"about": "Each is against HSE06. The overlap is 1 − Σ|s − s′|/Σ(|s| + |s′|) over all atoms, and is 1 where their spins are the same. The counts and the mean are over the shells above that have a principal value of 5 MHz or more in HSE06, and the mean is of the changes' sizes, in the principal value whose axis lies nearest to that of HSE06's largest.", "DD-PBE0": {"overlap_of_the_atoms'_spins": 0.99, "shells_with_the_same_sign_of_a": "7 of 8", "same_strongest_shell": true, "mean_change_in_the_largest_principal_value_percent": 1}, "r²SCAN": {"overlap_of_the_atoms'_spins": 0.98, "shells_with_the_same_sign_of_a": "8 of 8", "same_strongest_shell": true, "mean_change_in_the_largest_principal_value_percent": 10}, "PBEsol": {"overlap_of_the_atoms'_spins": 0.93, "shells_with_the_same_sign_of_a": "8 of 8", "same_strongest_shell": true, "mean_change_in_the_largest_principal_value_percent": 13}}, "host_crystal": {"space_group": "C2/m", "primitive_cell_Å": ["0.0000 2.9100 0.0000", "-1.3533 0.0000 5.4554", "5.9045 -1.4550 -0.0128"], "supercell_matrix": [[4, -1, 0], [1, -1, -2], [3, 2, 1]], "nearest_image_Å": 12.9}, "run_times": ["a rough start in PBEsol or PBEsol+U, an HSE06 relaxation, and the couplings in HSE06 and then in the three other methods, in VASP (189 atoms): 4,376 s on 16 vCPUs (Intel Xeon)."]}